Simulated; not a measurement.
{"material": "amorphous Ta₅₆Pb₄₄ oxide", "family": "optical oxide films and glasses", "design": {"base": "Ta", "second": "Pb", "second_percent": 44, "third": null, "third_percent": 0, "fourth": null, "fourth_percent": 0}, "nominal_atomic_percent": {"O": 64.79, "Pb": 15.49, "Ta": 19.72}, "method": "One cell of this glass, which learned potentials quenched from the melt and DFT then relaxed. One cell's values scatter about the glass's. Springs kept the hot anions from pairing. So fast a quench leaves more disorder than a real glass has, and the composition may really crystallise or unmix. VASP then calculated the cells in r²SCAN+rVV10 at one k-point, without spin. A cell counts as relaxed if no force is over 0.15 eV/Å. A learned potential proposes how the ions follow a strain or a field, and directions in which it slides are pinned. That can leave one cell's modulus a fifth too high. The moduli are Voigt's averages, an upper bound. Neighbours are counted within 1.32 times the cation's usual distance to its three nearest anions, and their means are over the cations. The mean bond length averages each kind of bond's median. The formation energy is from the elements' crystals and molecules, whose runs had their own cutoff and k-meshes, with no correction. The electrons' responses are plain r²SCAN's. The spectrum is of independent electrons on a finer mesh, with the empty bands raised by HSE06's shift. Tauc's line is fitted where α is 30,000 to 200,000 per cm, and no gap is given where it ends well below the cells' lowest transitions. The index is at 633 nm, from ε∞ in a finite field, with that spectrum's dispersion.", "check_against_measurements": {"summary": "Against measurements on dense films and bulk glasses of oxides and oxynitrides, this method's mean error, and its root-mean-square error in a change, were: density 1% low and 5% (45 cases); Young's modulus 18% low and 21% (29 cases); index 1% high and 3% (34 cases); dielectric constant κ 3% low and 37% (76 cases); Tauc gap 13% low and 23% (31 cases, and 1 with no value). Over amorphous materials of all sorts, they were 1% high and 2% for 50 bond lengths, and 1% high and 13% for 53 coordination numbers. No formation energy or thermal conductivity was compared.", "properties": {"density": {"bar": "met", "least_change_taken_as_resolved": "12%"}, "Young's modulus": {"bar": "missed, with an error in a change of 21% (23% among films), against a bar of 11% and 64% for predicting no change", "least_change_taken_as_resolved": "26%"}, "refractive index": {"bar": "missed, with an error in a change of 4.1% among films, against a bar of 3.5% and 19% for predicting no change", "least_change_taken_as_resolved": "7%"}, "dielectric constant κ": {"bar": "missed, with an error in a change of 37% (45% among films), against a bar of 15% and 90% for predicting no change", "least_change_taken_as_resolved": "57%"}, "Tauc gap": {"bar": "missed, with an error in a change of 23%, against a bar of 9% and 39% for predicting no change", "least_change_taken_as_resolved": "26%"}, "mean bond length": {"bar": "missed, with an error in a change of 2.7% among films, against a bar of 2% and 22% for predicting no change", "least_change_taken_as_resolved": "4%"}, "mean coordination number": {"bar": "missed, with an error in a change of 13% (15% among films), against a bar of 10% and 69% for predicting no change", "least_change_taken_as_resolved": "17%"}}}, "atoms_in_the_cell": {"O": 66, "Pb": 16, "Ta": 20}, "density_g_per_cm3": 8.321, "youngs_modulus_gpa": 68.25, "mean_coordination": 5.889, "mean_bond_length_angstrom": 2.237, "formation_energy_ev_per_atom": -2.537, "bulk_modulus_gpa": 48.0, "shear_modulus_gpa": 27.018, "failures": [], "structure_from_the_learned_potential": {"cubic_cell_side_angstrom": 11.821, "positions_angstrom": {"O": [[1.028, 7.919, 1.571], [10.395, 0.801, 6.738], [5.433, 1.95, 6.569], [4.466, 3.937, 7.992], [3.206, 0.414, 5.08], [2.548, 10.299, 9.996], [7.289, 7.574, 11.662], [11.02, 7.932, 11.334], [8.501, 2.581, 0.616], [6.448, 4.982, 11.105], [6.069, 7.711, 1.915], [2.576, 3.109, 6.132], [3.5, 8.004, 8.672], [4.666, 8.757, 6.217], [2.7, 1.568, 2.51], [5.983, 0.114, 4.556], [3.748, 9.798, 3.956], [1.752, 5.146, 1.099], [6.504, 8.763, 8.73], [4.814, 11.224, 7.197], [6.054, 2.375, 9.492], [8.067, 1.637, 4.819], [1.22, 1.377, 11.235], [10.885, 5.586, 9.327], [8.646, 9.809, 11.642], [3.721, 0.24, 11.645], [9.614, 0.177, 9.342], [9.105, 8.408, 2.069], [8.805, 0.338, 2.666], [11.494, 7.032, 6.688], [3.234, 9.705, 1.337], [4.401, 2.824, 4.354], [5.131, 6.211, 8.947], [2.155, 10.094, 6.552], [3.628, 1.153, 8.922], [3.947, 5.562, 5.614], [5.935, 11.436, 9.782], [6.337, 10.484, 0.819], [7.403, 0.442, 7.662], [11.533, 2.763, 1.84], [1.713, 6.921, 10.599], [7.188, 4.666, 8.29], [11.097, 5.368, 0.717], [9.145, 3.618, 3.248], [0.048, 4.217, 6.848], [0.962, 10.009, 3.47], [8.333, 6.168, 4.827], [0.732, 0.147, 9.103], [11.308, 5.537, 3.457], [1.665, 3.831, 3.636], [3.836, 4.537, 10.444], [0.727, 1.279, 4.585], [6.492, 2.3, 2.798], [6.453, 4.031, 5.523], [10.867, 2.75, 9.971], [9.597, 9.715, 7.783], [8.706, 10.785, 5.562], [5.038, 5.244, 1.715], [8.936, 6.66, 7.413], [7.277, 9.823, 3.227], [4.275, 7.079, 11.382], [10.653, 0.254, 11.814], [2.201, 5.515, 8.304], [2.732, 7.329, 3.678], [9.295, 4.27, 6.729], [6.331, 6.71, 6.631]], "Pb": [[7.759, 0.103, 11.256], [0.613, 0.741, 1.608], [1.513, 5.867, 5.223], [8.674, 8.217, 9.79], [9.116, 5.901, 2.729], [4.48, 11.564, 2.008], [3.629, 3.71, 0.899], [9.565, 4.297, 10.933], [1.555, 3.351, 8.288], [4.994, 7.249, 4.239], [1.384, 9.062, 8.563], [9.631, 8.274, 5.944], [10.487, 2.736, 5.372], [0.256, 11.054, 5.402], [4.609, 9.648, 10.964], [10.661, 9.672, 1.004]], "Ta": [[5.731, 6.404, 0.439], [11.207, 0.95, 10.198], [7.456, 8.957, 1.296], [9.13, 11.539, 7.53], [2.314, 8.949, 2.785], [2.539, 0.351, 10.219], [3.778, 10.539, 5.775], [10.657, 5.561, 7.528], [0.417, 4.404, 2.27], [0.486, 6.801, 0.194], [8.329, 2.236, 2.381], [2.445, 2.028, 4.292], [7.7, 5.346, 6.386], [5.573, 0.747, 8.388], [5.3, 7.818, 7.79], [4.331, 3.85, 6.157], [7.761, 11.351, 4.102], [6.223, 2.059, 4.83], [5.803, 4.246, 9.426], [3.243, 6.195, 9.652]]}}, "structure_relaxed_by_dft": {"cubic_cell_side_angstrom": 11.683, "positions_angstrom": {"O": [[0.732, 7.661, 1.339], [10.311, 0.961, 6.829], [5.368, 1.89, 6.595], [4.294, 3.851, 7.892], [3.288, 0.444, 4.903], [2.417, 10.165, 9.763], [7.241, 7.4, 11.586], [10.643, 7.92, 11.084], [8.819, 2.657, 0.205], [6.272, 4.785, 11.123], [5.977, 7.723, 1.968], [2.6, 3.198, 5.892], [3.366, 7.905, 8.534], [4.529, 8.652, 6.127], [2.815, 1.706, 2.433], [6.11, 0.268, 4.212], [3.543, 9.547, 3.868], [1.316, 4.994, 0.901], [6.275, 8.757, 8.675], [4.618, 11.056, 7.085], [5.836, 2.266, 9.48], [8.008, 1.938, 4.815], [1.099, 1.492, 11.042], [11.136, 5.731, 9.56], [8.468, 9.821, 11.621], [3.383, 0.196, 11.581], [9.354, 0.229, 9.393], [9.039, 8.073, 2.056], [9.963, 0.369, 3.244], [11.346, 7.017, 6.691], [3.049, 9.437, 1.251], [4.55, 2.933, 4.242], [5.03, 6.126, 8.869], [1.893, 10.029, 6.381], [3.462, 1.151, 8.771], [3.884, 5.752, 5.768], [5.665, 11.228, 9.76], [6.069, 10.254, 0.85], [7.237, 0.416, 7.682], [11.609, 2.373, 1.678], [1.669, 6.992, 10.516], [7.008, 4.529, 8.35], [10.559, 5.213, 0.636], [9.772, 3.485, 2.711], [0.11, 4.282, 6.815], [0.755, 9.649, 3.319], [8.562, 5.808, 5.017], [0.474, 0.084, 9.128], [11.125, 5.624, 3.366], [1.476, 3.805, 3.458], [3.661, 4.44, 10.298], [0.766, 1.287, 4.498], [7.83, 1.138, 2.172], [6.353, 4.108, 5.66], [10.705, 2.825, 9.641], [9.539, 9.685, 7.708], [8.604, 10.965, 5.526], [4.997, 5.223, 1.928], [8.942, 6.602, 7.649], [7.704, 10.054, 2.946], [4.195, 6.864, 11.362], [10.376, 0.558, 0.301], [2.032, 5.466, 8.272], [2.663, 7.025, 3.405], [9.306, 4.226, 7.154], [6.488, 6.761, 6.634]], "Pb": [[7.352, 0.226, 11.282], [1.149, 0.476, 1.46], [1.299, 5.759, 5.038], [8.523, 8.281, 9.681], [8.851, 5.751, 2.75], [4.43, 11.205, 2.162], [3.362, 3.808, 1.007], [9.1, 4.349, 10.51], [1.655, 3.259, 8.196], [4.86, 7.224, 4.112], [1.143, 8.988, 8.387], [9.405, 8.151, 5.93], [10.287, 2.802, 5.433], [11.511, 10.985, 4.995], [4.398, 9.431, 10.829], [10.577, 9.467, 1.129]], "Ta": [[5.686, 6.299, 0.574], [10.908, 1.087, 10.177], [7.424, 8.876, 1.308], [9.01, 11.489, 7.474], [2.026, 8.558, 2.517], [2.351, 0.338, 10.039], [3.546, 10.338, 5.659], [10.718, 5.575, 7.723], [0.057, 4.252, 2.185], [0.112, 6.534, 11.521], [9.576, 1.862, 1.692], [2.43, 2.054, 4.245], [7.71, 5.25, 6.608], [5.389, 0.636, 8.315], [5.199, 7.719, 7.688], [4.361, 4.023, 6.062], [8.127, 11.642, 3.802], [6.128, 1.994, 4.935], [5.541, 4.118, 9.449], [3.119, 6.197, 9.561]]}}, "run_times": ["melt and quench on the learned potential PET-MAD-S 1.6 (with VASP's single points, to correct its pressure), 6 runs (100 to 102 atoms): 4,401 to 9,115 s each on 4 vCPUs (AMD EPYC, Intel Xeon).", "r²SCAN+rVV10 relaxation in VASP, 6 runs (100 to 102 atoms): 785 to 8,013 s each on 16 vCPUs (AMD EPYC, Intel Xeon).", "r²SCAN response to a field in VASP, 4 runs (100 to 102 atoms): 1,453 to 5,117 s each on 16 vCPUs (AMD EPYC, Intel Xeon).", "r²SCAN response to a field in VASP (again, by damped steps, as the Born charges had missed their sum rule), with no result, 2 runs: 3,576 to 7,231 s each on 16 vCPUs (AMD EPYC, Intel Xeon).", "r²SCAN+rVV10 force constants in VASP, 3 runs (100 to 102 atoms): 855 to 1,434 s each on 16 vCPUs (AMD EPYC).", "r²SCAN+rVV10 elastic constants in VASP, 6 runs (100 to 102 atoms): 1,108 to 1,982 s each on 16 vCPUs (AMD EPYC, Intel Xeon).", "HSE06 levels in VASP, 4 runs (100 to 102 atoms): 274 to 521 s each on 16 vCPUs (AMD EPYC, Intel Xeon).", "r²SCAN optical spectrum in VASP, 4 runs (100 to 102 atoms): 685 to 1,986 s each on 16 vCPUs (AMD EPYC, Intel Xeon).", "r²SCAN response to a field in VASP (again, by damped steps, as the Born charges had missed their sum rule), 2 runs (100 to 102 atoms): 3,986 to 4,474 s each on 16 vCPUs (AMD EPYC)."]}